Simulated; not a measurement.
{"material": "amorphous Si₇₈Zn₂₂ oxide", "family": "silicate glasses and oxynitrides", "design": {"base": "Si", "second": "Zn", "second_percent": 22, "third": null, "third_percent": 0, "fourth": null, "fourth_percent": 0, "nitrogen": 0}, "nominal_atomic_percent": {"O": 64.03, "Si": 28.06, "Zn": 7.91}, "method": "One cell of this glass, which learned potentials quenched from the melt and DFT then relaxed. One cell's values scatter about the glass's. Springs kept the hot anions from pairing. So fast a quench leaves more disorder than a real glass has, and the composition may really crystallise or unmix. VASP then calculated the cells in r²SCAN+rVV10 at one k-point, without spin. A cell counts as relaxed if no force is over 0.15 eV/Å. A learned potential proposes how the ions follow a strain or a field, and directions in which it slides are pinned. That can leave one cell's modulus a fifth too high. The moduli are Voigt's averages, an upper bound. Neighbours are counted within 1.32 times the cation's usual distance to its three nearest anions, and their means are over the cations. The mean bond length averages each kind of bond's median. The formation energy is from the elements' crystals and molecules, whose runs had their own cutoff and k-meshes, with no correction. The electrons' responses are plain r²SCAN's. The spectrum is of independent electrons on a finer mesh, with the empty bands raised by HSE06's shift. Tauc's line is fitted where α is 30,000 to 200,000 per cm, and no gap is given where it ends well below the cells' lowest transitions. The index is at 633 nm, from ε∞ in a finite field, with that spectrum's dispersion.", "check_against_measurements": {"summary": "Against measurements on dense films and bulk glasses of oxides and oxynitrides, this method's mean error, and its root-mean-square error in a change, were: density 1% low and 5% (45 cases); Young's modulus 18% low and 21% (29 cases); index 1% high and 3% (34 cases); dielectric constant κ 3% low and 37% (76 cases); Tauc gap 13% low and 23% (31 cases, and 1 with no value). Over amorphous materials of all sorts, they were 1% high and 2% for 50 bond lengths, and 1% high and 13% for 53 coordination numbers. No formation energy or thermal conductivity was compared.", "properties": {"density": {"bar": "met", "least_change_taken_as_resolved": "12%"}, "Young's modulus": {"bar": "missed, with an error in a change of 21% (23% among films), against a bar of 11% and 64% for predicting no change", "least_change_taken_as_resolved": "26%"}, "refractive index": {"bar": "missed, with an error in a change of 4.1% among films, against a bar of 3.5% and 19% for predicting no change", "least_change_taken_as_resolved": "7%"}, "dielectric constant κ": {"bar": "missed, with an error in a change of 37% (45% among films), against a bar of 15% and 90% for predicting no change", "least_change_taken_as_resolved": "45%"}, "Tauc gap": {"bar": "missed, with an error in a change of 23%, against a bar of 9% and 39% for predicting no change", "least_change_taken_as_resolved": "26%"}, "mean bond length": {"bar": "missed, with an error in a change of 2.7% among films, against a bar of 2% and 22% for predicting no change", "least_change_taken_as_resolved": "4%"}, "mean coordination number": {"bar": "missed, with an error in a change of 13% (15% among films), against a bar of 10% and 69% for predicting no change", "least_change_taken_as_resolved": "17%"}}}, "atoms_in_the_cell": {"O": 64, "Si": 28, "Zn": 8}, "density_g_per_cm3": 2.494, "youngs_modulus_gpa": 50.989, "mean_coordination": 3.944, "mean_bond_length_angstrom": 1.69, "formation_energy_ev_per_atom": -2.696, "static_dielectric_constant": 4.406, "refractive_index": 1.49, "tauc_gap_ev": 4.85, "bulk_modulus_gpa": 30.156, "shear_modulus_gpa": 20.928, "electronic_dielectric_constant": 2.191, "hse06_gap_between_levels_at_gamma_ev": 5.143, "failures": [], "structure_from_the_learned_potential": {"cubic_cell_side_angstrom": 11.638, "positions_angstrom": {"O": [[8.231, 5.928, 6.218], [2.575, 7.153, 9.94], [10.752, 6.434, 6.762], [1.65, 0.783, 4.166], [2.313, 9.152, 0.17], [9.432, 0.925, 3.259], [4.88, 2.434, 7.28], [7.115, 0.582, 10.65], [1.883, 10.153, 5.434], [1.833, 5.475, 5.349], [8.489, 1.739, 0.942], [4.749, 6.933, 5.823], [0.769, 4.142, 1.023], [0.696, 3.349, 4.347], [10.49, 5.947, 1.038], [8.226, 5.918, 10.002], [1.8, 11.581, 1.086], [7.342, 1.232, 4.914], [4.225, 10.455, 1.481], [6.599, 11.625, 1.531], [5.996, 9.93, 11.261], [2.167, 7.684, 4.525], [9.893, 1.616, 8.015], [2.75, 3.134, 6.097], [0.535, 4.092, 6.974], [5.983, 2.386, 0.63], [10.069, 5.636, 4.38], [4.731, 4.664, 0.373], [2.632, 2.28, 8.665], [4.23, 9.243, 4.525], [8.357, 9.711, 7.027], [7.859, 3.414, 7.165], [2.283, 4.417, 10.207], [8.245, 7.196, 2.784], [0.985, 2.24, 10.844], [6.278, 10.407, 8.651], [11.109, 1.896, 1.448], [1.294, 6.716, 0.43], [8.245, 10.378, 4.354], [6.414, 6.551, 1.07], [3.606, 2.4, 11.16], [5.609, 6.471, 10.209], [10.292, 3.512, 11.11], [8.284, 9.873, 9.783], [6.151, 4.331, 5.501], [3.461, 5.529, 3.344], [5.662, 3.469, 9.864], [0.455, 0.675, 6.549], [2.999, 0.602, 6.548], [0.85, 6.043, 2.868], [10.129, 2.726, 5.983], [6.451, 9.068, 2.051], [0.605, 5.908, 8.822], [10.027, 4.376, 8.23], [9.327, 8.098, 5.261], [2.184, 9.603, 2.8], [7.157, 7.816, 8.465], [3.946, 7.164, 0.523], [6.668, 8.671, 5.447], [6.394, 5.428, 7.981], [9.702, 0.164, 5.718], [3.221, 5.424, 8.081], [9.416, 3.552, 2.7], [5.718, 7.154, 3.547]], "Si": [[11.579, 2.984, 0.212], [6.787, 7.512, 2.313], [9.548, 2.059, 2.095], [5.016, 3.23, 11.285], [8.583, 0.323, 4.531], [5.169, 6.189, 0.116], [1.73, 0.148, 5.599], [11.307, 5.244, 7.696], [2.615, 10.258, 1.351], [7.155, 4.849, 6.656], [5.783, 10.258, 1.203], [9.606, 6.554, 5.601], [5.315, 8.092, 4.85], [2.605, 9.238, 4.297], [3.304, 2.052, 7.188], [9.427, 3.089, 7.472], [2.111, 6.18, 3.851], [2.527, 7.592, 11.516], [6.893, 10.702, 10.159], [8.183, 9.223, 5.481], [6.933, 6.42, 9.266], [7.561, 9.373, 8.38], [7.04, 1.187, 0.531], [2.368, 2.778, 10.205], [10.577, 1.171, 6.559], [1.419, 3.89, 5.628], [0.434, 5.702, 1.325], [2.163, 5.73, 9.292]], "Zn": [[1.034, 0.92, 2.449], [6.268, 2.177, 6.031], [9.326, 5.708, 2.562], [4.803, 4.197, 8.41], [10.514, 3.741, 4.268], [3.132, 6.401, 6.491], [5.013, 5.365, 4.361], [9.494, 5.179, 11.081]]}}, "structure_relaxed_by_dft": {"cubic_cell_side_angstrom": 11.582, "positions_angstrom": {"O": [[8.214, 5.865, 6.172], [2.574, 7.149, 9.876], [10.724, 6.371, 6.755], [1.723, 0.748, 4.189], [2.288, 9.164, 0.157], [9.427, 0.931, 3.233], [4.889, 2.421, 7.247], [7.024, 0.607, 10.595], [1.863, 10.058, 5.448], [1.8, 5.387, 5.306], [8.485, 1.701, 0.907], [4.721, 6.851, 5.777], [0.78, 4.153, 0.99], [0.67, 3.243, 4.325], [10.426, 5.943, 0.992], [8.185, 5.938, 9.897], [1.777, 11.573, 1.149], [7.341, 1.222, 4.882], [4.189, 10.415, 1.523], [6.556, 0.013, 1.542], [5.945, 9.888, 11.226], [2.154, 7.604, 4.552], [9.817, 1.557, 7.998], [2.742, 3.059, 6.068], [0.539, 4.019, 6.962], [5.995, 2.439, 0.672], [10.062, 5.607, 4.357], [4.716, 4.69, 0.402], [2.663, 2.268, 8.649], [4.206, 9.172, 4.497], [8.27, 9.727, 6.957], [7.789, 3.372, 7.145], [2.348, 4.415, 10.178], [8.213, 7.16, 2.813], [0.983, 2.246, 10.769], [6.189, 10.387, 8.598], [11.083, 1.924, 1.454], [1.3, 6.721, 0.419], [8.23, 10.311, 4.281], [6.438, 6.577, 1.002], [3.605, 2.394, 11.17], [5.551, 6.456, 10.12], [10.224, 3.506, 11.058], [8.204, 9.847, 9.716], [6.13, 4.276, 5.433], [3.417, 5.469, 3.294], [5.623, 3.483, 9.828], [0.476, 0.671, 6.553], [3.023, 0.538, 6.58], [0.809, 6.029, 2.846], [10.058, 2.695, 5.977], [6.428, 9.046, 2.077], [0.594, 5.828, 8.833], [9.965, 4.32, 8.227], [9.323, 8.064, 5.274], [2.144, 9.507, 2.792], [7.075, 7.809, 8.361], [3.945, 7.197, 0.518], [6.656, 8.584, 5.366], [6.339, 5.409, 7.906], [9.701, 0.129, 5.664], [3.187, 5.42, 8.001], [9.341, 3.552, 2.68], [5.666, 7.078, 3.482]], "Si": [[11.528, 2.987, 0.199], [6.769, 7.484, 2.299], [9.517, 2.062, 2.07], [5.002, 3.253, 11.265], [8.575, 0.306, 4.486], [5.156, 6.207, 0.1], [1.752, 0.11, 5.625], [11.255, 5.171, 7.69], [2.578, 10.232, 1.374], [7.114, 4.808, 6.601], [5.743, 10.221, 1.226], [9.591, 6.512, 5.585], [5.288, 8.006, 4.802], [2.579, 9.165, 4.292], [3.322, 2.009, 7.175], [9.349, 3.038, 7.471], [2.072, 6.113, 3.827], [2.522, 7.607, 11.445], [6.812, 10.668, 10.106], [8.154, 9.173, 5.425], [6.873, 6.416, 9.171], [7.48, 9.366, 8.306], [7.006, 1.204, 0.536], [2.39, 2.773, 10.182], [10.531, 1.139, 6.547], [1.405, 3.807, 5.601], [0.424, 5.708, 1.294], [2.171, 5.713, 9.248]], "Zn": [[1.034, 0.995, 2.512], [6.24, 2.164, 5.966], [9.295, 5.68, 2.543], [4.755, 4.194, 8.361], [10.44, 3.71, 4.266], [3.047, 6.444, 6.429], [4.966, 5.278, 4.306], [9.454, 5.19, 10.968]]}}, "run_times": ["melt and quench on the learned potential PET-MAD-S 1.6 (with VASP's single points, to correct its pressure), 6 runs (100 atoms): 5,535 to 5,880 s each on 4 vCPUs (AMD EPYC).", "r²SCAN+rVV10 relaxation in VASP, 6 runs (100 atoms): 511 to 3,012 s each on 16 vCPUs (AMD EPYC).", "r²SCAN response to a field in VASP, 4 runs (100 atoms): 1,295 to 1,739 s each on 16 vCPUs (AMD EPYC).", "r²SCAN response to a field in VASP (again, by damped steps, as the Born charges had missed their sum rule), 3 runs (100 atoms): 1,058 to 1,647 s each on 16 vCPUs (AMD EPYC, Intel Xeon).", "r²SCAN+rVV10 force constants in VASP, 4 runs (100 atoms): 1,351 to 2,055 s each on 16 vCPUs (AMD EPYC, Intel Xeon).", "r²SCAN+rVV10 elastic constants in VASP, 6 runs (100 atoms): 1,616 to 2,989 s each on 16 vCPUs (AMD EPYC).", "HSE06 levels in VASP, 4 runs (100 atoms): 176 to 262 s each on 16 vCPUs (AMD EPYC, Intel Xeon).", "r²SCAN optical spectrum in VASP, 4 runs (100 atoms): 420 to 949 s each on 16 vCPUs (AMD EPYC, Intel Xeon)."]}